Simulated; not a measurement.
{"formula": "LiTmSn", "space_group": "P6_3mc", "property": "electric field gradients and quadrupole couplings", "method": {"name": "r²SCAN", "program": "our DFT code", "known_error": "In our tests on 74 crystals, 83 quadrupole couplings of various elements lay typically 10% from the measured ones, and within 25% four times in five, though small ones can be far off."}, "notes": ["The gradients are for atoms at rest. Vzz is the tensor's principal value of largest size. A coupling is the size of eQVzz/h, for the isotope's tabulated quadrupole moment Q (Stone, IAEA, INDC(NDS)-0833, 2021). A site's number counts its element's sites in the structure's order.", "Spin–orbit coupling is left out, which can move the gradients at and beside Sn. In our tests it moved some heavy elements' by next to nothing, and Bi's in Bi₂Se₃ by over half.", "In our tests on five metals of lanthanides with 4f in the core, each relaxed in both codes, our DFT code's and VASP's gradients at atoms other than the lanthanide and Pt differed by up to a quarter, and small ones and their asymmetries by more.", "Any hyperfine field from the 4f moments of Tm is left out.", "The remaining notes are on the crystal's structure and ground state.", "Tm is calculated as trivalent, with its 4f electrons held in the core, so their moment and levels are left out. Its PAW file is pslibrary's, regenerated with an added f projector that was set by agreement with VASP.", "The ground state's values with spin–orbit coupling are our DFT code's without it, plus the changes that VASP finds in r²SCAN, since our DFT code can't add it with our PAW files that hold 4f electrons in the core."], "caution": "Some of these results are doubtful; see the notes after them.", "values": {"sites": {"Li1": {"Vzz_1e21_V_per_m2": 0.08, "asymmetry": 0.0, "Vzz_axis": "along c (towards a neighbouring Sn)", "isotope": "7Li", "quadrupole_coupling_size_MHz": 0.077, "highest_NQR_line_MHz": 0.039}, "Li2": {"Vzz_1e21_V_per_m2": 0.1, "asymmetry": 0.06, "Vzz_axis": "at 80° to its shortest bond (to Sn)", "isotope": "7Li", "quadrupole_coupling_size_MHz": 0.095, "highest_NQR_line_MHz": 0.048}, "Tm1": {"Vzz_1e21_V_per_m2": null}, "Tm2": {"Vzz_1e21_V_per_m2": null}, "Sn1": {"Vzz_1e21_V_per_m2": 3.2, "asymmetry": 0.0}, "Sn2": {"Vzz_1e21_V_per_m2": 5.61, "asymmetry": 0.26}}}, "structure": {"cell": {"a": 9.255, "c": 7.195}, "sites": [["Li", "2b", "1/3", "2/3", 0], ["Li", "6c", 0.1668, 0.8332, 0.384], ["Tm", "2a", 0, 0, 0.1744], ["Tm", "6c", 0.4884, 0.5116, 0.6809], ["Sn", "2b", "1/3", "2/3", 0.4165], ["Sn", "6c", 0.1667, 0.8333, 0.9438]], "relaxed_in": "r²SCAN", "starting_structure": "a calculated one from the Materials Project"}, "ground_state": {"method": "r²SCAN", "program": "our DFT code", "energy_above_hull_meV_per_atom": 0, "magnetic_order_without_4f_moments": "none"}, "notes_on_the_results": {"notes": ["In 10²¹ V/m², Vzz comes out as −9.83 (asymmetry 0.00) at Tm1 and −9.54 (asymmetry 0.05) at Tm2. That isn't given as a value, since the 4f electrons are frozen as a round shell, which leaves out their own gradient.", "At Sn1 and Sn2, a coarser mesh of k-points may change the gradient by up to a quarter, or by 0.04 × 10²¹ V/m² where it is small.", "The remaining notes are on the crystal's structure and ground state.", "The ground state's bands, in r²SCAN, touch or overlap only slightly, and that functional can close a real gap."]}, "run_times": {"this_property": ["Our DFT code, r²SCAN single point with electric field gradients, 2 runs (24 atoms): 20 s (189 k-points) and 31 s (441 k-points) on 16 vCPUs (AMD EPYC)."]}}